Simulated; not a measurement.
{"formula": "Ga2O3", "space_group": "R-3c", "property": "a dopant's or impurity's charge states, levels and formation energy", "of": {"defect": "interstitial Li"}, "series": ["Guests between the atoms in Ga2O3 (R-3c)", "Li between the atoms in different crystals"], "results": {"r²SCAN": {"method": {"name": "r²SCAN supercell at one k-point, searched from several starting structures in PBEsol, corrected for its size, and set against HSE06's band edges, with the energies of the states that are stable or nearly so from a larger supercell of 190 atoms", "program": "VASP 6.6.1 for the supercells and the alignment of the band edges, and our DFT code for the host's permittivities, gap in HSE06 and competing phases, with our own scripts for the search, the relaxations and the size correction", "known_error": "As it's run here, against 10 measured levels of interstitials (all in Si or Ge), this method was 0.08 eV off on average, or 7% of the gap (18% at worst), where guessing mid-gap is 27% off. Any that it didn't find in the gap (2) count as at its edge. That passed our mark. The tests of the method as it's run here weren't blind: the calculation, and our rules for which values count, were refined after results on those cases had been seen, though nothing was fitted to them. Formation energies were checked only for 8 interstitial 3d metals in Si, and were 0.43 eV (16%) from measured ones on average, and mostly too low.", "formation_energies": "They are VASP's, all lowered by 0.03 eV, which is our DFT code's difference from it on single points at a charge of +1, each with its own elements. That is because VASP's PAW files here are lighter."}, "values": {"host_band_gap_in_HSE06_eV": 4.64, "stable_charges": [1, 0], "transition_levels": [{"charges": "+1/0", "rests_on": "a hydrogen-like model with r²SCAN's band mass", "above_valence_band_eV": 4.62, "below_conduction_band_eV": 0.02, "kind": "shallow donor"}], "formation_energy_with_fermi_level_at_valence_band_top_eV": {"+1": -4.19, "0": 0.43}, "formation_energy_with_fermi_level_in_mid_gap_eV": -1.87, "growth_for_these_energies": {"chemical_potentials_from_elements_at_0_K_eV": {"Li": 0.0}}}, "bader_charges": {"method": "Bader's partition of r²SCAN's density in our DFT code, on VASP's structures and spins, in units of e. They are usually much smaller than formal charges.", "by_the_cell's_charge": {"+1": {"guest": 0.88, "nearest_neighbours": [{"element": "Ga", "count": 2, "mean_charge": 1.99, "in_the_perfect_crystal": 2.01}, {"element": "O", "count": 6, "mean_charge": -1.37, "in_the_perfect_crystal": -1.34}]}}}, "second_code": {"method": "Our DFT code repeated the stable states in r²SCAN as single points on VASP's structures and spins, with its own PAW files and its own energies of the elements. It then searched each for a lower electronic state, with the spin free and the atoms held. The structures, the band edges, any change in a larger supercell and any hydrogen-like estimate are taken from the first calculation, so those aren't checked.", "formation_energy_from_the_elements_in_mid_gap": {"VASP_eV": -1.84, "dft_eV": -1.87, "difference_as_percent": -1.6}, "search_by_charge": {"+1": "It found no state more than 0.05 eV lower."}}}, "HSE06": {"method": {"name": "HSE06 supercell at one k-point, with the atoms relaxed from where r²SCAN left them after a search in PBEsol, and corrected for its size, with r²SCAN's changes of energy in a larger supercell of 190 atoms", "program": "Our DFT code, after the semilocal runs in VASP 6.6.1, with our own scripts for the search, the relaxations and the size correction", "known_error": "As it's run here, against 9 measured levels of interstitials (all in Si or Ge), this method was 0.13 eV off on average, or 12% of the gap (28% at worst), where guessing mid-gap is 26% off. Any that it didn't find in the gap (2) count as at its edge. That missed our pass mark, since it lacked over a fifth of the levels. It gave no value for 1 more. The tests of the method as it's run here weren't blind: the calculation, and our rules for which values count, were refined after results on those cases had been seen, though nothing was fitted to them."}, "values": {"host_band_gap_eV": 4.64, "stable_charges": [1, 0], "transition_levels": [{"charges": "+1/0", "rests_on": "a hydrogen-like model with r²SCAN's band mass", "above_valence_band_eV": 4.62, "below_conduction_band_eV": 0.02, "kind": "shallow donor"}]}}, "DD-RSH-CAM": {"method": {"name": "DD-RSH-CAM supercell at one k-point, with the atoms relaxed from where r²SCAN left them after a search in PBEsol, and corrected for its size, with r²SCAN's changes of energy in a larger supercell of 190 atoms", "program": "Our DFT code, after the semilocal runs in VASP 6.6.1, with our own scripts for the search, the relaxations and the size correction", "known_error": "As it's run here, against 9 measured levels of interstitials (all in Si or Ge), this method was 0.23 eV off on average, or 20% of the gap (54% at worst), and mostly too high, where guessing mid-gap is 26% off. Any that it didn't find in the gap (2) count as at its edge. That missed our pass mark, since it lacked over a fifth of the levels. It gave no value for 1 more. The tests of the method as it's run here weren't blind: the calculation, and our rules for which values count, were refined after results on those cases had been seen, though nothing was fitted to them."}, "values": {"host_band_gap_eV": 5.89, "stable_charges": [1, 0], "transition_levels": [{"charges": "+1/0", "rests_on": "a hydrogen-like model with r²SCAN's band mass", "above_valence_band_eV": 5.87, "below_conduction_band_eV": 0.02, "kind": "shallow donor"}]}}}, "agreement": "The functionals r²SCAN, HSE06 and DD-RSH-CAM agree that this defect can turn positive (a donor level), and that it is stable at a charge of +1 and 0. A level counts here however deep it is, and needn't dope the crystal. The one level that can be compared is (+1/0): r²SCAN, HSE06 and DD-RSH-CAM make it shallow by the same hydrogen-like model, and differ by under 1% of the gap. These results aren't independent: the hybrids start from r²SCAN's structures and spins, or from each other's, and try no other charge, and r²SCAN takes HSE06's band edges.", "formation_energy_from_the_elements_in_mid_gap": {"about": "The guest comes from its element at 0 K, and any atom that it replaces returns to its own, so no compound limits their chemical potentials. The Fermi level is in the middle of HSE06's gap, and each method has its own lowest charge there. The elements have r²SCAN's structures and magnetic orders in each method, but for weak moments and moves worth under 0.05 eV, and any change that r²SCAN found in a larger supercell is added in each. Unless it's noted otherwise, the r²SCAN and rev-vdW-DF2 values are VASP's, shifted by our DFT code's difference from it on single points in r²SCAN. The HSE06 value comes from the same code and supercells as its levels, with no dispersion forces. The rev-vdW-DF2 value comes from single points in VASP on r²SCAN's structures and spins, at each charge within 0.5 eV of the lowest in r²SCAN. HSE06's and rev-vdW-DF2's formation energies haven't been checked against measurements.", "r²SCAN": {"program": "VASP, shifted towards our DFT code", "charge": 1, "energy_eV": -1.87}, "HSE06": {"program": "our DFT code", "charge": 1, "energy_eV": -1.8, "by_charge_with_fermi_level_at_valence_band_top_eV": {"+1": -4.12}}, "rev-vdW-DF2": {"program": "VASP, shifted towards our DFT code", "charge": 1, "energy_eV": -1.78}, "agreement": {"on_the_sign": "they agree", "spread_eV": 0.09, "spread_as_percent_of_the_mean_size": 5}}, "explaining_quantities": {"about": "These are for the first supercell, and the charges that came out stable, except those whose energy is only an estimate. Each functional relaxes from the last one's structure, and stops once it's predicted to gain under 8 meV more (16 in r²SCAN, after its first step), so distances may be a few hundredths of an Å off its own minimum, or still the last one's. One k-point can split bonds that should be equal, by as much as 6% for a soft centre in a narrow gap, and so a splitting of that size doesn't show a real distortion. A guest's move off its site may be false too. Orbitals are Kohn–Sham ones at the supercell's one k-point, which misses the band edges, and count from that functional's own valence-band top with no correction for the cell's charge, so they aren't transition levels. The nearest atoms needn't all be bonded.", "host_band_edges_on_r²SCAN's_structure_with_the_mean_potentials_aligned": {"r²SCAN": {"valence_band_top_eV": 0.0, "conduction_band_bottom_eV": 3.54}, "HSE06": {"valence_band_top_eV": -0.8, "conduction_band_bottom_eV": 3.83}}, "host_static_permittivity_in_r²SCAN_principal_values": [12.3, 12.3, 18.1], "r²SCAN": {"moments_and_shares": "within VASP's atomic spheres", "by_charge": {"+1": {"nearest_atoms_Å": {"O": [1.99, 1.99, 2.01, 2.01, 2.03, 2.04], "Ga": [2.21, 2.21]}, "largest_move_of_a_host_atom_Å": 0.27, "the_cell's_moment_μB": 0, "highest_filled_orbital": {"eV": -0.12, "percent_on_the_guest": 0}, "lowest_empty_orbital": {"eV": 4.66, "percent_on_the_guest": 0}}}}, "HSE06": {"moments_and_shares": "Hirshfeld's and Voronoi's, in our DFT code", "by_charge": {"+1": {"nearest_atoms_Å": {"O": [1.99, 2.0, 2.01, 2.01, 2.03, 2.03], "Ga": [2.21, 2.21]}, "largest_move_of_a_host_atom_Å": 0.27, "the_cell's_moment_μB": 0, "highest_filled_orbital": {"eV": -0.14, "percent_on_the_guest": 0}, "lowest_empty_orbital": {"eV": 5.78, "percent_on_the_guest": 0}}}}, "DD-RSH-CAM": {"moments_and_shares": "Hirshfeld's and Voronoi's, in our DFT code", "by_charge": {"+1": {"nearest_atoms_Å": {"O": [1.99, 1.99, 2.01, 2.01, 2.03, 2.03], "Ga": [2.21, 2.21]}, "largest_move_of_a_host_atom_Å": 0.26, "the_cell's_moment_μB": 0, "highest_filled_orbital": {"eV": -0.14, "percent_on_the_guest": 0}, "lowest_empty_orbital": {"eV": 7.11, "percent_on_the_guest": 0}}}}}, "structure": {"host": {"relaxed_in": "r²SCAN", "relaxed_by": "our DFT code", "cell": {"a": 4.986, "c": 13.444}, "sites": [["Ga", "12c", 0, 0, 0.1446], ["O", "18e", 0.3036, 0, 0.25]], "starting_structure": "a measured one from the Crystallography Open Database"}, "defect_in_r²SCAN": {"supercell_vectors_Å": [[-4.986, -8.635, 0.0], [-9.971, 0.0, 0.0], [-4.986, -2.878, -8.962]], "the_16_nearest_atoms_from_the_guest_by_charge_Å": {"+1": [["O", 1.63, -0.12, -1.13], ["O", 0.9, 1.37, 1.13], ["O", 0.71, -1.5, 1.13], ["O", -0.76, 1.48, -1.13], ["O", -0.95, -1.39, -1.13], ["O", -1.69, 0.1, 1.13], ["Ga", -0.03, -0.01, 2.21], ["Ga", -0.03, -0.01, -2.21], ["Ga", 2.48, 1.42, -0.31], ["Ga", 2.47, -1.47, 0.31], ["Ga", -0.01, 2.88, 0.31], ["Ga", -0.04, -2.9, -0.31], ["Ga", -2.52, 1.44, -0.31], ["Ga", -2.53, -1.44, 0.31], ["O", 3.21, 0.12, 1.11], ["O", 1.48, 2.85, -1.11]]}}}, "notes": {"on all the methods": ["Charges from +1 to −1 were calculated, in a supercell of 80 atoms whose images lie 10.0 Å apart. There, at one mean-value k-point, away from Γ, VASP relaxed 20 defect structures with PBEsol, and then, with r²SCAN, the best at each charge that the defect held. A relaxation stops, often at its first step in the second functional, once it is predicted to gain under 4 meV more in the first or 8 meV in the second (16 after its first step), and that gain is counted. One that runs out of steps may have up to 50 meV left. The size correction (after Kumagai and Oba) uses a static permittivity of 12.3 to 18.1 by axis. Of the structures in PBEsol, 12 began from random places, at a charge of +1. Where PBEsol left other forms near the best there, the lowest few were relaxed in r²SCAN too. That stage found no clearly lower state that is counted.", "Only its likeliest places and some random ones were calculated, so a lower one may have been missed.", "A guest that takes a host atom's site, and leaves that atom between the others, can count as this defect too, but the search often misses such forms. The values aren't compared with those of the two as separate defects, which may cost less.", "Only the nearest neighbours are listed, so longer bonds may be left out.", "Every value leaves out spin–orbit coupling, which in r²SCAN hardly changes the host's gap.", "The host was relaxed with its symmetry kept. On a coarser k-mesh that both codes took, VASP's gap with the supercell's PAW files differs from our DFT code's in HSE06 by −0.019 eV (−0.4%), and in DD-RSH-CAM by −0.041 eV (−0.7%). The conduction-band bottom is set by our DFT code's gap, so depths below it from VASP's cells would change by as much against VASP's own.", "DD-RSH-CAM's share of exact exchange comes from the electronic permittivity in r²SCAN, and wasn't made self-consistent. Fitted to the screening in the random-phase approximation on r²SCAN's bands, its inverse range is 1.53 Å⁻¹.", "The search can still miss a lower structure. In 91 settled defects of a random sample, twelve further random starting structures at each charge that they held lowered the least energy at some Fermi level by over 0.1 eV in 11, in r²SCAN's first supercell. The median of those falls was 0.4 eV (17% of the gap), and the largest 1.9 eV. Counting unstable charges too, 27 of 424 states fell by over 0.1 eV. This record's values include no such further random structures.", "To scale any error here, 0.1 eV is 2.2% of this crystal's gap in HSE06. The tests and other runs of ours that the methods' notes cite mostly used earlier builds of the programs."], "on r²SCAN": ["Aligned by the mean electrostatic potential, HSE06's valence-band top lies 0.80 eV below r²SCAN's, and its conduction-band bottom 0.29 eV above r²SCAN's, whose gap is 3.54 eV with the supercell's settings. Unless it is said below, a deep level stays put while those edges move, so its depth changes by that edge's shift.", "With r²SCAN, VASP also relaxed the states that are stable or nearly so in a larger supercell, of 190 atoms whose images lie 13.3 Å apart, and corrected them likewise. That changed their energies by +0.03 eV at +1. The results include those changes, while the structures are the first cell's. Any other charge takes the change of the nearest one that was repeated. Counting from the valence-band top, the first cell alone gave (+1/0) shallow, about 0.018 eV from the conduction-band bottom by a hydrogen-like model.", "The level (+1/0) is shallow: no deeper state of its electron was found by a search that began in PBEsol, and a hydrogen-like model with a calculated band mass of 0.26 free-electron masses binds it by roughly 0.018 eV.", "At a charge of +1, it has 6 O at 1.99 to 2.04 Å and 2 Ga at 2.21 Å.", "HSE06 often makes so wide a gap too narrow, by a few tenths of an eV or, in the widest, by over 2 eV, so levels may lie further from one edge or both than is given, and one just inside the true gap may be missed. The edges' error also passes into the formation energies of charged states, and of those with a shallow or localised carrier.", "The formation energies count from the elements at 0 K, and not from a real growth, since a compound that limits that is held out so that predictions can be checked on it. So they don't tell how readily the defect forms, and may be below zero."], "on HSE06": ["Our DFT code then relaxed the perfect cell and two of the defect's structures in HSE06, on the same lattice. The perfect cell's atoms hardly moved. The valence-band top and the gap of 4.64 eV are HSE06's by our DFT code for the crystal's own cell, whose atoms were relaxed likewise, but on a k-mesh and with its symmetry kept. That hardly changed the gap.", "At each structure's end our DFT code searched for a lower electronic state, with the net spin free. The atoms were held in that search, so it can miss a state that is lower only once they have moved. For the states that count it found none more than 0.03 eV lower.", "With r²SCAN, VASP also relaxed the states that are stable or nearly so in a larger supercell, of 190 atoms whose images lie 13.3 Å apart, and corrected them likewise. That changed their energies by +0.03 eV at +1. HSE06 wasn't run in that cell, and its energies at those charges are given the same changes. Any other charge takes the change of the nearest one that was repeated.", "As the Fermi level rises through the gap, the defect's charge goes from +1 to 0. (+1/0) is shallow: no deeper state of its electron was found, and a hydrogen-like model with a calculated band mass of 0.26 free-electron masses binds it by roughly 0.018 eV. No negative state was found to be stable in the gap.", "Counting from the valence-band top, the study from r²SCAN's energies, in the same gap, has (+1/0) shallow, about 0.018 eV from the conduction-band bottom by a hydrogen-like model.", "At a charge of +1, it has 6 O at 1.99 to 2.03 Å and 2 Ga at 2.21 Å.", "In HSE06 some of the charge is in a band at a charge of 0, so that state is left out.", "The defect's own relaxation in HSE06 gained 0.01 eV at +1.", "These further numbers aren't settled. A state at a charge of 0 isn't counted, since some of the charge is in a band. If it is counted, then by HSE06's own states, at +1 and 0, (+1/0) lies 0.88 eV inside the conduction band. The energy of so spread an electron depends on the cell. At its one k-point, the perfect crystal's lowest empty level lies 1.18 eV above the conduction-band bottom, and the electron gains up to 0.17 eV by exchange with itself.", "A shallow level's depth isn't the hybrid's own, since the model takes the mass and permittivity that the study in r²SCAN used. HSE06 often makes so wide a gap too narrow, by a few tenths of an eV or, in the widest, by over 2 eV, so levels may lie further from one edge or both than is given, and one just inside the true gap may be missed."], "on DD-RSH-CAM": ["Our DFT code then relaxed the perfect cell and two of the defect's structures in DD-RSH-CAM, on the same lattice. The perfect cell's atoms hardly moved. The valence-band top and the gap of 5.89 eV are DD-RSH-CAM's by our DFT code for the crystal's own cell, whose atoms were relaxed likewise, but on a k-mesh and with its symmetry kept. That hardly changed the gap. DD-RSH-CAM's share of exact exchange falls from 100% at short range to 25% at long range, which is the inverse of the crystal's electronic permittivity, and is half way between at 0.3 Å.", "At each structure's end our DFT code searched for a lower electronic state, with the net spin free. The atoms were held in that search, so it can miss a state that is lower only once they have moved. For the states that count it found none more than 0.03 eV lower.", "With r²SCAN, VASP also relaxed the states that are stable or nearly so in a larger supercell, of 190 atoms whose images lie 13.3 Å apart, and corrected them likewise. That changed their energies by +0.03 eV at +1. DD-RSH-CAM wasn't run in that cell, and its energies at those charges are given the same changes. Any other charge takes the change of the nearest one that was repeated.", "As the Fermi level rises through the gap, the defect's charge goes from +1 to 0. (+1/0) is shallow: no deeper state of its electron was found, and a hydrogen-like model with a calculated band mass of 0.26 free-electron masses binds it by roughly 0.018 eV. No negative state was found to be stable in the gap.", "Counting from the valence-band top, the study from r²SCAN's energies, in HSE06's gap of 4.6 eV, has (+1/0) shallow, about 0.018 eV from the conduction-band bottom by a hydrogen-like model.", "At a charge of +1, it has 6 O at 1.99 to 2.03 Å and 2 Ga at 2.21 Å.", "In DD-RSH-CAM some of the charge is in a band at a charge of 0, so that state is left out.", "The defect's own relaxation in DD-RSH-CAM gained 0.01 eV at +1.", "These further numbers aren't settled. A state at a charge of 0 isn't counted, since some of the charge is in a band. If it is counted, then by DD-RSH-CAM's own states, at +1 and 0, (+1/0) lies 0.61 eV inside the conduction band. The energy of so spread an electron depends on the cell. At its one k-point, the perfect crystal's lowest empty level lies 1.25 eV above the conduction-band bottom, and the electron gains up to 0.48 eV by exchange with itself.", "A shallow level's depth isn't the hybrid's own, since the model takes the mass and permittivity that the study in r²SCAN used. In our tests on oxides of Zn, Cd or main-group metals, DD-RSH-CAM's gap was usually wider than the measured one, in nine of them by 0.7 eV on average. So this gap may be too wide, and levels may lie nearer one edge or both than is given."]}, "run_times": ["HSE06 single point, with a search for lower states, in our DFT code (80 atoms): 11 s on one H200.", "HSE06 relaxation, with a search for lower states, in our DFT code (80 atoms): 208 s on 8 vCPUs (Intel Xeon).", "HSE06 band edges of the host in our DFT code (10 atoms): 11 s on 16 vCPUs (AMD EPYC).", "HSE06 relaxation of the host's own cell in our DFT code (10 atoms): 19 s on 8 vCPUs (AMD EPYC).", "HSE06 relaxation, with a search for lower states, in our DFT code, 2 runs (81 atoms): 18 s each on one H200.", "DD-RSH-CAM single point, with a search for lower states, in our DFT code (80 atoms): 27 s on one H200.", "DD-RSH-CAM relaxation, with a search for lower states, in our DFT code, 3 runs (80 to 81 atoms): 17 to 25 s each on one H200.", "DD-RSH-CAM band edges of the host in our DFT code (10 atoms): 16 s on 16 vCPUs (AMD EPYC).", "DD-RSH-CAM relaxation of the host's own cell in our DFT code (10 atoms): 51 s on 8 vCPUs (AMD EPYC).", "DD-RSH-CAM band edges of the host in our DFT code (10 atoms): 34 s on 8 vCPUs (AMD EPYC).", "HSE06 single point of a reference in our DFT code (1 atoms): 10 s on 8 vCPUs (AMD EPYC).", "r²SCAN single point, with a search for lower states, in our DFT code, 2 runs (80 to 81 atoms): 61 to 79 s each on 8 vCPUs (Intel Xeon).", "r²SCAN single point of a reference in our DFT code (1 atoms): 3 s on 8 vCPUs (AMD EPYC)."]}